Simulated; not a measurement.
{"formula": "CrPaZrO6", "space_group": "P-31c", "property": "Bader charges", "method": {"name": "r²SCAN+U (U = 1 eV on Cr), with Bader's analysis of the density", "program": "our DFT code", "known_error": "In our tests on over 100 crystals, our DFT code's and VASP's mean charges of an element differed by 0.01 e in the median, and by about 0.3 e at most, in perchlorates, where our DFT code's match a calculation with all the electrons."}, "notes": ["A Bader charge is not an oxidation state: in a salt it's usually smaller, and in an alloy it also counts how the atoms share the space.", "Our own script averages the atoms' charges, and gives any maximum of the density on a bond between two like atoms of a non-metal or metalloid to those atoms.", "The values leave out spin–orbit coupling.", "The remaining notes are on the crystal's structure and ground state.", "Few compounds of Pa have been made, so a missing competing phase is likelier than usual.", "In our tests on oxides, the gap in r²SCAN with a U missed measured ones by 0.5 eV on average, and was about as often too wide as too narrow.", "r²SCAN+U can choose the wrong magnetic order, or give one to a crystal that really has none."], "caution": "The crystal's structure or ground state is in some doubt; see the notes after the results.", "values": {"mean_charges_e": {"Cr": 1.94, "Pa": 2.92, "Zr": 2.62, "O": -1.25}, "mean_basin_volumes_Å3": {"Cr": 8.7, "Pa": 15.7, "Zr": 10.2, "O": 12.9}}, "structure": {"cell": {"a": 5.513, "c": 8.504}, "sites": [["Cr", "2b", 0, 0, 0], ["Pa", "2c", "1/3", "2/3", 0.25], ["Zr", "2d", "2/3", "1/3", 0.25], ["O", "12i", 0.011, 0.3284, 0.6258]], "relaxed_in": "r²SCAN+U (U = 1 eV on Cr)", "starting_structure": "a calculated one from the Alexandria database"}, "ground_state": {"method": "r²SCAN+U", "program": "our DFT code", "energy_above_hull_meV_per_atom": 299, "magnetic_order": "ferromagnetic", "kind_of_order_is_decided_in_this_method": false}, "notes_on_the_results": {"notes": ["The remaining notes are on the crystal's structure and ground state.", "The magnetic order is undecided, since the lowest states are too close to rank with confidence.", "The gap depends on the order: in r²SCAN+U and on the same k-points, another state, with opposed spins and no net moment, has a gap that is 0.20 eV wider."]}, "run_times": {"this_property": ["Our DFT code, r²SCAN+U single point with Bader charges (18 atoms, 192 k-points, spin-polarised): 19 s on 16 vCPUs (AMD EPYC)."]}}